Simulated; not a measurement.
{"what": "The passage of one Sr atom through graphene with a Stone–Wales defect.", "series": ["Metals through graphene with a Stone–Wales defect (the metal changes)", "Sr through openings in graphene (the opening changes)", "Sr through sheets with a Stone–Wales defect (the sheet changes)"], "method": "Plane-wave PAW DFT in our DFT code, with a smooth cutoff about 390 eV, Gaussian smearing of 0.05 eV, a dipole correction and a search for lower electronic states at each minimum and top. Structures, and every value that names no other method, are from r²SCAN+rVV10 on a shifted 2×2 k-mesh, at its own lattice constant. The values of HSE06+rVV10, rev-vdW-DF2, RPBE are single points at those structures, and not their own minima or saddles. HSE06's rVV10 has our DFT code's own fitted damping. RPBE has no dispersion. Each value under energies includes the change that r²SCAN+rVV10 gave on a shifted 4×4 k-mesh. The periodic cell is neutral, with one guest, and the sheet free-standing, with no substrate, metal film or field. Energies are static, with no zero-point or thermal terms, and with collinear spin and no spin–orbit coupling.", "search": "The learned potential PET-MAD-S 1.6 proposed the structures: it dropped the atom on up to ten spots of each face (or of one, where they're alike) and put it at 16 random places in the sheet, all within 2.5 Å of the defect's middle, and relaxed 11 ways through, of which 1 had its minima relaxed in DFT. The minima and tops given here were then relaxed in r²SCAN+rVV10, with every atom free and the cell fixed, the tops by a climbing elastic band. The atom was also dropped into the widest channel in r²SCAN+rVV10 itself. The path is the lowest over all those hops, which may be joined through copies by symmetry. Hops that looked far lower than the highest weren't climbed. No path was tried on which the atom stays behind in place of one of the sheet's, so a lower route may exist.", "lab_check": "The barriers are unchecked, as we found no measured one for a metal's passage through a known opening. Against related measurements, mostly on supported sheets or bulk crystals, r²SCAN+rVV10 missed two of our marks. Taking a top under the free atom's energy plus 0.3 eV as passable, it gave 4 of 5 reported outcomes (3 of them inferred with DFT's help), but not the only one that was blocked, Au at bilayer silica. For K on graphene it gave a binding 46% (0.46 eV) stronger, and a height just over 7% lower, than those on graphite, against marks of 25% and 7%. It met our marks on 6 bond lengths in graphene's holes (1.2% off on average; 4 are EXAFS fits of N-doped carbon powders) and on adatoms' sites and magnetism (5 of 6 right, but not Co's site).", "known_errors": "The search can miss a lower path or minimum. A second one, with other random starts and twice the effort, moved 5 of 58 random cases' barriers by over 0.1 eV: one down by 0.4 eV (53%), and four up by 8 to 14%. Another learned potential led DFT to a barrier over 0.1 eV lower in 2 of 27 (by 4 to 5%), and to such a deeper minimum in 1 of 28 (by 7% of its binding). Cells about twice as large moved 10 barriers by 0.05 eV on average (1.5% of their mean, but 45% of the smallest), and their binding energies by up to 7%, though the cases that depend most on the k-mesh weren't among them. In 4 cases VASP, on the same structures, differed by up to 0.02 eV in the barrier (at most 8%) and up to 0.13 eV in the binding energy (29% of that one).", "definitions": "A minimum counts if the guest has pulled none of the sheet's atoms from its place and lies within 3.3 Å of the defect's axis, or else only where no other was found. A landing is the lowest such one that an atom dropped from that side relaxed into, which can lie within the sheet, or at which the proposed paths stopped at over 0.5 Å from the middle on that side, if the way from there has the same top. A barrier is the path's top over that landing, so it leaves out the energy to get away again afterwards. The binding energy is the free atom's and the empty sheet's, less that of the deepest minimum that counts, which needn't lie on the path. A height is over the sheet's middle plane, as that lies about the atom. The solid metal is fcc Sr.", "empty_sheet": {"cell": "C72", "unstrained_lattice_constant_A": 2.455, "faces_are_alike": true, "widest_straight_channel_radius_to_the_nuclei_A": 1.5, "buckling_A": 1.22, "cell_moment_muB": {"r²SCAN+rVV10": 0.0, "HSE06+rVV10": 0.0, "rev-vdW-DF2": 0.0, "RPBE": 0.0}, "work_function_of_the_upper_face_eV": 4.31, "about": "This is the lowest form that was found from starts near the plain cut. One whose atoms have hopped to other sites could be lower.", "largest_move_as_the_opening_relaxed_A": 0.65}, "free_atom_moment_muB": {"r²SCAN+rVV10": 0.0, "HSE06+rVV10": 0.0, "rev-vdW-DF2": 0.0, "RPBE": 0.0}, "energies": {"barrier_from_above_eV": {"r²SCAN+rVV10": 10.43, "HSE06+rVV10": 11.01, "rev-vdW-DF2": 9.99, "RPBE": 9.91}, "binding_energy_eV": {"r²SCAN+rVV10": 2.4, "HSE06+rVV10": 2.22, "rev-vdW-DF2": 1.98, "RPBE": 1.4}, "top_over_the_free_atom_eV": {"r²SCAN+rVV10": 8.03, "HSE06+rVV10": 8.78, "rev-vdW-DF2": 8.01, "RPBE": 8.51}, "deepest_minimum_over_the_solid_metal_eV": {"r²SCAN+rVV10": -0.42}, "top_over_the_solid_metal_eV": {"r²SCAN+rVV10": 10.01}, "deepest_minimum_over_an_adatom_on_the_perfect_sheet_eV": {"r²SCAN+rVV10": -1.14, "HSE06+rVV10": -1.21, "rev-vdW-DF2": -1.05, "RPBE": -1.03}, "top_over_an_adatom_on_the_perfect_sheet_eV": {"r²SCAN+rVV10": 9.29, "HSE06+rVV10": 9.8, "rev-vdW-DF2": 8.95, "RPBE": 8.88}}, "agreement": {"barrier_from_above": "The 4 functionals span 1.10 eV (11% of r²SCAN+rVV10's value), and agree on the sign.", "binding_energy": "The 4 functionals span 1.00 eV (42% of r²SCAN+rVV10's value), and agree on the sign.", "top_over_the_free_atom": "The 4 functionals span 0.77 eV (10% of r²SCAN+rVV10's value), and agree on the sign."}, "rates": {"about": "log₁₀ of the passages a second of an atom at the upper landing, by Arrhenius's law with an assumed, and not calculated, attempt frequency of 10¹³ per second. It leaves out getting away on the far side, and the atom's leaving by easier ways.", "at_100_C": {"r²SCAN+rVV10": -127.9, "HSE06+rVV10": -135.7, "rev-vdW-DF2": -121.9, "RPBE": -120.8, "spread_in_decades": 14.9}, "at_400_C": {"r²SCAN+rVV10": -65.1, "HSE06+rVV10": -69.4, "rev-vdW-DF2": -61.8, "RPBE": -61.2, "spread_in_decades": 8.2}}, "landing_from_above": {"height_A": 2.06, "nearest_neighbours_A": {"C": [2.49, 2.49, 2.73, 2.73, 2.74, 2.74]}, "guest_hirshfeld_moment_muB": 0.0, "guest_bader_charge_e": 1.48, "largest_move_of_a_sheet_atom_A": 1.05, "cell_moment_muB": {"r²SCAN+rVV10": 0.0, "HSE06+rVV10": 0.0, "rev-vdW-DF2": 0.0, "RPBE": 0.0}, "work_function_of_the_upper_face_eV": 3.02}, "top_of_the_path": {"height_A": -0.2, "nearest_neighbours_A": {"C": [2.18, 2.2, 2.36, 2.42, 2.49, 2.56, 2.61, 2.72, 2.76, 2.89]}, "guest_hirshfeld_moment_muB": 0.04, "guest_bader_charge_e": 1.43, "sheet_bonds_opened": ["C–C from 1.47 to 4.17 Å", "C–C from 1.47 to 3.67 Å"], "largest_move_of_a_sheet_atom_A": 2.84, "cell_moment_muB": {"r²SCAN+rVV10": 0.0, "HSE06+rVV10": 0.0, "rev-vdW-DF2": 0.0, "RPBE": 0.0}, "work_function_of_the_upper_face_eV": 4.41, "energy_of_bending_the_sheet_alone_eV": 10.85}, "path": {"about": "From above to below, in r²SCAN+rVV10, without the finer mesh. Energies count from the landing from above, and the images' include the smearing's entropy.", "steps": [{"minimum_eV": 0.0, "height_A": 2.06, "nearest_neighbours_A": {"C": [2.49, 2.49, 2.73, 2.73, 2.74, 2.74]}}, {"hop": "climbed", "top_eV": 10.46, "images_height_A": [2.06, 2.1, -0.2, -2.1, -2.06, -2.17, -2.15, -2.17, -2.07], "images_eV": [0.0, 5.03, 10.48, 5.01, 4.48, 0.61, 0.28, 0.08, 0.0], "images_cell_moment_muB": [0, 0, 0, 0, 0, 0, 0, 0, 0]}, {"minimum_eV": 0.0, "height_A": -2.06, "nearest_neighbours_A": {"C": [2.49, 2.49, 2.73, 2.73, 2.74, 2.74]}}], "crosses_this_far_from_the_axis_A": 0.4}, "structures": {"about": "Cartesian positions in Å, from r²SCAN+rVV10, of the guest and of 24 of the sheet's atoms about its way.", "cell": [[14.728, 0.0, 0.0], [-7.364, 12.755, 0.0], [0.0, 0.0, 14.0]], "empty": ["C -0.31 -0.54 -0.22", "C 0.31 0.54 0.22", "C -1.68 2.41 0.21", "C -0.36 1.84 0.38", "C -1.77 3.87 0.25", "C 1.77 -3.87 -0.25", "C 0.36 -1.84 -0.38", "C 1.68 -2.41 -0.21", "C 1.77 0.61 0.38", "C 2.93 -0.25 0.21", "C 0.72 2.67 0.61", "C 1.95 1.96 0.61", "C 0.66 4.04 0.56", "C 2.92 -1.69 0.00", "C 4.24 0.40 0.25", "C 3.17 2.60 0.56", "C -4.24 -0.40 -0.25", "C -3.17 -2.60 -0.55", "C -2.93 0.25 -0.21", "C -1.77 -0.61 -0.38", "C -2.92 1.69 0.00", "C -0.66 -4.04 -0.55", "C -1.95 -1.96 -0.61", "C -0.72 -2.67 -0.61"], "landing_from_above": ["Sr 0.02 0.03 1.57", "C -0.36 -0.62 -0.80", "C 0.35 0.60 -0.83", "C -1.69 2.43 -0.37", "C -0.33 1.84 -0.45", "C -1.77 3.86 -0.17", "C 1.77 -3.86 -0.14", "C 0.33 -1.84 -0.40", "C 1.69 -2.43 -0.35", "C 1.76 0.63 -0.45", "C 2.95 -0.25 -0.37", "C 0.72 2.64 0.02", "C 1.93 1.94 0.02", "C 0.65 4.01 0.21", "C 2.94 -1.70 -0.37", "C 4.23 0.40 -0.17", "C 3.15 2.56 0.21", "C -4.23 -0.40 -0.14", "C -3.15 -2.56 0.29", "C -2.95 0.25 -0.34", "C -1.76 -0.63 -0.40", "C -2.94 1.70 -0.37", "C -0.64 -4.00 0.29", "C -1.93 -1.94 0.10", "C -0.71 -2.64 0.10"], "top_of_the_path": ["Sr -0.40 0.09 -0.85", "C 0.89 -1.49 -2.28", "C 1.50 -0.37 -2.19", "C -1.87 2.58 -0.16", "C -0.76 2.24 -0.94", "C -1.87 3.97 0.13", "C 1.81 -3.90 0.05", "C 0.56 -2.13 -0.95", "C 1.81 -2.55 -0.40", "C 2.10 0.49 -1.29", "C 3.13 -0.32 -0.62", "C 0.57 2.68 -0.72", "C 1.85 1.90 -0.88", "C 0.60 3.99 -0.17", "C 3.03 -1.75 -0.40", "C 4.30 0.39 -0.26", "C 3.03 2.54 -0.37", "C -4.35 -0.34 0.27", "C -3.13 -2.50 0.19", "C -3.10 0.34 0.36", "C -1.96 -0.46 0.59", "C -3.07 1.78 0.16", "C -0.65 -3.92 0.09", "C -1.92 -1.79 0.13", "C -0.66 -2.54 -0.26"]}, "run_times": ["relaxation with r²SCAN+rVV10 in our DFT code (2 atoms): 4 s on 8 vCPUs (AMD EPYC).", "starting structures, relaxed by the learned potential PET-MAD-S 1.6 (72 atoms): 119 s on 4 vCPUs (AMD EPYC).", "r²SCAN+rVV10 relaxations in our DFT code, with searches for lower electronic states, 11 runs (72 to 73 atoms): 77 to 730 s each on 16 vCPUs (AMD EPYC, Intel Xeon).", "a search for resting places and paths, by the learned potential PET-MAD-S 1.6 (73 atoms): 1,241 s on 8 vCPUs (Intel Xeon).", "r²SCAN+rVV10 climbing elastic band in our DFT code, with a search for lower electronic states at its top (73 atoms): 689 s on 16 vCPUs (AMD EPYC).", "single points in our DFT code, with searches for lower electronic states, by r²SCAN+rVV10, rev-vdW-DF2, RPBE, 4 runs (1 to 73 atoms): 44 to 1,023 s each on 16 vCPUs (AMD EPYC, Intel Xeon).", "HSE06+rVV10 single point in our DFT code, started from r²SCAN+rVV10's, with searches for lower electronic states, 2 runs (73 atoms): 29 to 30 s each on one H100.", "single points in our DFT code, with searches for lower electronic states, by r²SCAN+rVV10 (72 atoms): 425 s on 16 vCPUs (Intel Xeon).", "HSE06+rVV10 single point in our DFT code, started from r²SCAN+rVV10's, with searches for lower electronic states, 2 runs (1 to 72 atoms): 22 to 31 s each on one H200.", "r²SCAN+rVV10 relaxation of the solid metal in our DFT code (1 atoms): 102 s on 8 vCPUs (AMD EPYC)."]}